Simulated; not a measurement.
{"formula": "Ag2ZnSn", "space_group": "P4/mmm", "property": "Bader charges", "method": {"name": "r²SCAN, with Bader's analysis of the density", "program": "our DFT code", "known_error": "In our tests on over 100 crystals, our DFT code's and VASP's mean charges of an element differed by 0.01 e in the median, and by about 0.3 e at most, in perchlorates, where our DFT code's match a calculation with all the electrons."}, "notes": ["A Bader charge is not an oxidation state: in a salt it's usually smaller, and in an alloy it also counts how the atoms share the space.", "Our own script averages the atoms' charges, and gives any maximum of the density on a bond between two like atoms of a non-metal or metalloid to those atoms.", "Electrons between the atoms, as in an electride, count as an atom's unless the density has a maximum there.", "The values leave out spin–orbit coupling.", "The remaining notes are on the crystal's structure and ground state.", "r²SCAN puts grey tin, the reference for Sn, about 0.1 eV per atom too far below white tin, the metal (against the real difference in Mehl et al., arXiv:2010.07168). So a metal's formation energy can be about 0.1 eV too high for each Sn atom, as our fit to measured intermetallics also finds, with a wide scatter. That changes its energy above the hull only where elemental Sn is a competing phase."], "values": {"mean_charges_e": {"Ag": -0.14, "Zn": 0.2, "Sn": 0.08}, "mean_basin_volumes_Å3": {"Ag": 18.6, "Zn": 15.2, "Sn": 21.5}}, "structure": {"cell": {"a": 4.157, "c": 4.272}, "sites": [["Ag", "2e", 0, 0.5, 0.5], ["Zn", "1a", 0, 0, 0], ["Sn", "1c", 0.5, 0.5, 0]], "relaxed_in": "r²SCAN", "starting_structure": "a calculated one from the Alexandria database"}, "ground_state": {"method": "r²SCAN", "program": "our DFT code", "energy_above_hull_meV_per_atom": 124, "magnetic_order": "none"}, "run_times": {"this_property": ["Our DFT code, r²SCAN single point with Bader charges (4 atoms, 2,662 k-points): 27 s on 4 vCPUs (Intel Xeon)."]}}